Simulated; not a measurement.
{"formula": "ZrMnRh2", "space_group": "P4/mmm", "property": "magnetic ground state among collinear orders", "method": {"name": "r²SCAN", "program": "dft", "known_error": "On metals of V to Ni other than oxides and halides in our tests, it told rightly whether a magnet has a net moment or is an antiferromagnet in 82 of 96, made strong magnets' net moments 14% too large on average, and gave moments to 13 of 22 that have no magnetic order. Its competing phases and elements may have used any of our builds. Put on one zero, their energies agreed within 0.13 meV per atom in nine of ten, but about one magnetic run in fifty ended in another state."}, "notes": ["The moments are spins alone, and a site's is that within a sphere whose radius is about 0.4 of its atom's shortest bond.", "Moments that are too large can reverse the polarisation's sign, as they do in iron.", "In our tests r²SCAN made most magnetic metals' net moments too large, a few by over half. A weak moment can be several times too large, and even a large one may not be real."], "caution": "Some of these results are doubtful; see the notes after them.", "values": {"magnetic_order": "ferromagnetic", "kind_of_order_is_decided_in_this_method": true, "net_moment_μB_per_formula_unit": 4.73, "magnetisation_T": 0.87, "site_moments_μB": {"Zr": -0.08, "Mn": 4.08, "Rh": 0.37}, "spin_polarisation_at_fermi_level_percent": -52, "list_of_orders": [{"order": "parallel spins", "energy_meV_per_magnetic_atom": 0}, {"order": "spins opposed in none of the Mn–Mn pairs at 3.39 Å and 1/4 at 4.32 Å", "energy_meV_per_magnetic_atom": 11.6}, {"order": "spins opposed in none of the Mn–Mn pairs at 3.39 Å and half at 4.32 Å", "energy_meV_per_magnetic_atom": 17.3}, {"order": "spins opposed in none of the Mn–Mn pairs at 3.39 Å and all at 4.32 Å", "energy_meV_per_magnetic_atom": 47}, {"order": "spins opposed in all of the Mn–Mn pairs at 3.39 Å and half at 4.32 Å", "energy_meV_per_magnetic_atom": 97}]}, "structure": {"cell": {"a": 4.306, "c": 3.405}, "sites": [["Zr", "1a", 0, 0, 0], ["Mn", "1c", 0.5, 0.5, 0], ["Rh", "2e", 0, 0.5, 0.5]], "relaxed_in": "r²SCAN", "starting_structure": "a calculated one from the Open Quantum Materials Database"}, "ground_state": {"method": "r²SCAN", "program": "dft", "energy_above_hull_meV_per_atom": 0}, "notes_on_the_results": {"notes": ["By their coarse meshes of k-points, the list's energies can be several meV off.", "The polarisation is averaged over about 0.1 eV, and is negative since it favours the minority spin.", "This is the lowest state found from 11 collinear starts. The list's distances and energies, per Mn, are from rougher runs with fewer k-points, on the structure relaxed from parallel spins. With the two compared states relaxed and with the full k-points, the best other state of short period (spins opposed in none of the pairs at 3.39 Å and half at 4.32 Å) lies 9.4 meV per Mn higher. An order that turns over less often, as with two layers up and two down, or unevenly, as with one spin in four, lies closer to parallel spins, at +8.7 meV per Mn with the full k-points, but isn't counted as the best other state. The list leaves out further states, from +65 up.", "The best other state, which lay at +17.3 meV per Mn in the rougher runs, has relaxed into a structure that differs from the ground state's by a strain of up to 1.5%. A start with parallel spins that is relaxed from there reaches no clearly lower form."]}}